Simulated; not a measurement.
{"formula": "Ga2SiTe", "space_group": "I-42d", "property": "Seebeck coefficient against doping and temperature", "of": {"carriers": "electrons"}, "method": {"name": "Boltzmann equation at a constant relaxation time, on r²SCAN's bands with spin–orbit coupling and without rVV10", "program": "The DFT code and BoltzTraP2 26.3.1", "known_error": "In our tests on 18 doped crystals with gaps under 1 eV in r²SCAN, it missed 76 measured coefficients by 24 μV/K in the median, and nine in ten by under 100."}, "notes": ["BoltzTraP2 interpolated the bands from 389 k-points that symmetry leaves distinct, and misses further points near the edges by about 1 meV.", "Each mass is that of one parabolic band with as many electrons and the same conductivity or Seebeck coefficient. Those are of the electrons alone, and count the undoped crystal's own among them.", "The values without an axis are for grains of all orientations side by side.", "While one sign of carrier conducts, the coefficient depends on how the relaxation time changes with energy, and not on its length. The second set of values has scattering in proportion to the density of states, which in doped crystals missed measurements by more, nearly always falling short, and sometimes had the wrong sign.", "Doping only moves the Fermi level in the static crystal's bands, which is crude at 10²¹ per cm³. Phonon drag and polarons are left out, and whether the crystal can be so doped or so heated isn't calculated.", "The remaining notes are on the crystal's structure and ground state.", "Without spin–orbit coupling, a narrow gap in r²SCAN+rVV10 of a compound of Sb, Te, Hg or Tl can be too wide as well as too narrow.", "With spin–orbit coupling a gap in r²SCAN+rVV10 is usually too narrow, so it needn't be nearer the real one than the gap without."], "caution": "Some of these results are doubtful; see the notes after them.", "values": {"net_doping_per_cm3": [1e+18, 1e+19, 1e+20, 1e+21], "seebeck_coefficient_microvolt_per_K": {"300 K": [-541, -346, -168, -52], "600 K": [-644, -446, -254, -100], "900 K": [-636, -504, -310, -138]}, "seebeck_coefficient_with_scattering_by_density_of_states_microvolt_per_K": {"300 K": [-442, -255, -113, -25], "600 K": [-567, -371, -188, -55], "900 K": [-426, -430, -241, -84]}, "seebeck_coefficient_by_axis_microvolt_per_K": {"a": {"300 K": [-533, -338, -161, -51], "600 K": [-637, -439, -248, -99], "900 K": [-636, -500, -306, -137]}, "c": {"300 K": [-583, -388, -198, -56], "600 K": [-670, -472, -275, -105], "900 K": [-634, -520, -324, -142]}}, "conductivity_over_relaxation_time_1e18_per_ohm_m_s": {"300 K": [0.078, 0.79, 8.1, 76], "600 K": [0.079, 0.79, 7.9, 74], "900 K": [0.084, 0.77, 7.6, 72]}, "conductivity_over_relaxation_time_by_axis_1e18_per_ohm_m_s": {"a": {"300 K": [0.098, 0.98, 9.7, 84], "600 K": [0.093, 0.93, 9.2, 82], "900 K": [0.096, 0.88, 8.7, 80]}, "c": {"300 K": [0.038, 0.39, 4.8, 60], "600 K": [0.051, 0.51, 5.4, 59], "900 K": [0.061, 0.55, 5.6, 57]}}, "undoped_seebeck_coefficient_microvolt_per_K": {"600 K": -125, "900 K": -117}, "undoped_seebeck_coefficient_with_scattering_by_density_of_states_microvolt_per_K": {"600 K": 510, "900 K": 300}, "undoped_seebeck_coefficient_by_axis_microvolt_per_K": {"a": {"600 K": -180, "900 K": -150}, "c": {"600 K": 36, "900 K": -29}}, "undoped_conductivity_over_relaxation_time_1e18_per_ohm_m_s": {"600 K": 0.00071, "900 K": 0.033}, "undoped_conductivity_over_relaxation_time_by_axis_1e18_per_ohm_m_s": {"a": {"600 K": 0.00079, "900 K": 0.037}, "c": {"600 K": 0.00054, "900 K": 0.027}}, "undoped_carriers_of_each_sign_per_cm3": {"600 K": 4800000000000000.0, "900 K": 2.4e+17}, "fermi_level_above_the_conduction_band_bottom_eV": {"300 K": [-0.08, -0.02, 0.06, 0.24], "600 K": [-0.24, -0.12, 0.01, 0.22], "900 K": [-0.41, -0.24, -0.05, 0.2]}, "conductivity_mass_in_electron_masses": {"300 K": [0.36, 0.36, 0.35, 0.37], "600 K": [0.36, 0.36, 0.36, 0.38], "900 K": [0.37, 0.37, 0.37, 0.39]}, "seebeck_mass_in_electron_masses": {"300 K": [1.4, 1.5, 1.6, 1.8], "600 K": [1.6, 1.6, 1.6, 1.8], "900 K": [1.7, 1.7, 1.7, 1.8]}, "highest_power_factor_over_relaxation_time_1e10_W_per_m_K2_s": {"300 K": 24, "600 K": 75, "900 K": 140}, "doping_at_that_power_factor_per_cm3": {"300 K": 2e+20, "600 K": 9e+20, "900 K": 1e+21}, "seebeck_coefficient_at_that_power_factor_microvolt_per_K": {"300 K": -123, "600 K": -106, "900 K": -138}, "gap_of_these_bands_eV": 0.95}, "structure": {"cell": {"a": 5.882, "c": 11.786}, "sites": [["Ga", "8d", 0.2003, 0.25, 0.125], ["Si", "4a", 0, 0, 0], ["Te", "4b", 0, 0, 0.5]], "relaxed_in": "r²SCAN+rVV10", "starting_structure": "a calculated one from the Alexandria database"}, "ground_state": {"method": "r²SCAN+rVV10", "program": "dft", "energy_above_hull_meV_per_atom": 28, "magnetic_order": "none"}, "notes_on_the_results": {"notes": ["The undoped crystal's own electrons and holes change the coefficient by 10 μV/K or more up to 10¹⁸ per cm³ at 900 K, and the second set's often at heavier doping and lower temperature too. Those values hang on the gap, and on giving electrons and holes the same relaxation time. r²SCAN usually makes a gap too narrow. HSE06 gives these bands a gap of 1.28 eV.", "The bands have a gap of 0.95 eV, against a gap of 1.09 eV without spin–orbit coupling.", "Within 0.3 eV of their bottom, the conduction bands have minima at a point near k = (0, 0, 0.89) (2 valleys, in one spin–orbit branch), at a point near k = (0, 0, 0.89) (one valley, in one spin–orbit branch), at the zone-boundary point k = (0.5, 0.5, 0) (2 valleys, 0.03 eV higher), at the zone-boundary point k = (0.5, 0.5, 0) (2 valleys, 0.05 eV higher) and further off at other points. Here k is in the reciprocal axes of the conventional cell. Valleys with a barrier of under 15 meV between them count as one. Where the coupling parts the spins, a valley that is named for a point may lie beside it.", "The undoped values hang on the gap, and the coefficient above all on the assumption that electrons and holes have the same relaxation time. At 600 and 900 K the two sets disagree even in its sign, so the bands alone don't settle it. At 600 K they hold only for a perfect crystal, since a real one's defects can outnumber so few carriers. At 300 K the gap is too wide for the sums to give them.", "The highest power factor is sought among the dopings of 10¹⁷ to 10²¹ per cm³ that give the coefficient the carriers' own sign, and leave the Fermi level within 0.5 eV of the gap. At 900 K it is still rising at one of those limits."]}, "run_times": {"this_property": ["r²SCAN single point, 2 runs (8 atoms): 5 s (75 k-points) and 9 s (200 k-points) on 4 vCPUs (AMD EPYC).", "r²SCAN single point with band energies, 4 runs (8 atoms, 75 k-points): from 4 s (bands at 6 k-points) to 21 s (bands at 49 k-points) on 4 vCPUs, summing to 38 s.", "r²SCAN+SOC single point with band energies, 4 runs (8 atoms, 75 k-points): from 11 s (bands at 27 k-points) to 46 s (bands at 218 k-points) on 16 vCPUs (AMD EPYC), summing to 1.7 min.", "BoltzTraP2, band interpolation and Boltzmann transport (8 atoms, 18 bands, 389 irreducible k-points): 13 s on 4 vCPUs (AMD EPYC).", "BoltzTraP2, band interpolation and search for valleys (8 atoms, 18 bands, 389 irreducible k-points): 13 s on 4 vCPUs (AMD EPYC).", "Together these used 33 vCPU-minutes."]}}